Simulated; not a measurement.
{"formula": "Zr2(PO4)3", "space_group": "R-3c", "property": "relaxed structure and formation energy", "method": {"name": "r²SCAN", "program": "dft", "known_error": "On oxides and halides in our tests, it missed measured formation enthalpies by 0.07 eV per atom and volumes by 1% on average. Its competing phases and elements may have used any of our builds. Put on one zero, their energies agreed within 0.13 meV per atom in nine of ten, but about one magnetic run in fifty ended in another state."}, "notes": ["A learned potential took the relaxation's first steps, and DFT finished it. No distortion of lower symmetry was looked for, except any that an order of spins or orbitals brings, so the crystal may be unstable against one.", "The hull is built from a list of measured and predicted phases of these elements, in the same method. Most of those were relaxed by a learned potential and then loosely by DFT, which in a few left the potential's cell as it was.", "In our tests the cohesive energies of 22 transition metals missed by 0.4 eV per atom on average, and a compound carries its elements' errors in proportion.", "The states at the Fermi level are averaged over about 0.1 eV.", "A label such as O1 counts that element's sites, in the structure's order.", "The formation energy is relative to ω-Zr (lower in r²SCAN than its usual form), black P (measured enthalpies usually start from red P or else from white P, which lies higher) and O₂ molecules.", "The relaxed crystal is itself among the listed phases, one from the Materials Project.", "r²SCAN can give a metal moments that are too large, or that the real one lacks, and can choose the wrong order."], "caution": "Some of these results are doubtful; see the notes after them.", "structure": {"cell": {"a": 8.957, "c": 22.931}, "sites": [["Zr", "12c", 0, 0, 0.1412], ["P", "18e", 0.2811, 0, 0.25], ["O", "36f", 0.0296, 0.1981, 0.1964], ["O", "36f", 0.0327, 0.2076, 0.9071]], "relaxed_in": "r²SCAN", "before_relaxation": {"source": "a calculated one from the Materials Project", "space_group": "R-3c", "cell": {"a": 8.962, "c": 22.734}, "sites": [["Zr", "12c", 0, 0, 0.1403], ["P", "18e", 0.281, 0, 0.25], ["O", "36f", 0.0272, 0.1971, 0.1959], ["O", "36f", 0.0328, 0.208, 0.908]]}}, "values": {"formation_energy_eV_per_atom": -2.803, "energy_above_hull_meV_per_atom": 61, "cohesive_energy_eV_per_atom": 6.07, "band_gap_eV": 0.0, "states_at_fermi_level_per_eV_per_atom": 0.48, "unenhanced_sommerfeld_coefficient_mJ_per_K2_per_mol_of_atoms": 1.14, "density_g_per_cm3": 2.92, "volume_Å3_per_atom": 15.62, "magnetic_order": "ferromagnetic", "kind_of_order_is_decided_in_this_method": false, "net_moment_μB_per_formula_unit": 1.0, "dimensions_of_bonding": 3, "is_polar": false, "nearest_neighbours_Å": {"P–O": 1.53, "Zr–O": 2.06}, "neighbours": {"Zr": "6 O (3 at 2.06 and 3 at 2.09 Å) [ZrO₆ octahedron, angles 87 to 94°]", "P": "4 O at 1.53 Å", "O1": "1 P at 1.53 Å and 1 Zr at 2.09 Å (P–O–Zr 157°)", "O2": "1 P at 1.53 Å and 1 Zr at 2.06 Å (P–O–Zr 156°)"}, "lowest_mixture_of_other_formulas": [{"formula": "ZrP2O7", "space_group": "P2_1/c", "share_of_atoms": 0.588, "formation_energy_eV_per_atom": -2.859, "structure_is_by_analogy": true}, {"formula": "Zr2O(PO4)2", "space_group": "Cmce", "share_of_atoms": 0.382, "formation_energy_eV_per_atom": -3.089, "structure_is_from": "the Materials Project"}, {"formula": "O2", "space_group": "C2/m", "share_of_atoms": 0.029, "formation_energy_eV_per_atom": -0.028, "structure_is_from": "the Materials Project"}], "energy_above_that_mixture_meV_per_atom": 61}, "notes_on_the_results": {"notes": ["Through its 6 O, Zr shares corners with 6 P. Through its 4 O, P shares corners with 4 Zr.", "Another structure of this formula, one from the Materials Project in space group Pbcn, lies 1 meV per atom above the crystal, which counts as a tie, and its volume is about 4% smaller.", "The magnetic order is undecided, since the lowest states are too close to rank with confidence.", "Its Fermi level lies about 0.1 eV below a gap of about 5.2 eV, with 2 holes between them for every 34 atoms. The crystal's carriers and moments are those of holes in its anions' p bands. A functional without exact exchange spreads such holes too far, and so can a hybrid on the same symmetric structure. A real crystal would probably trap them, on single anions or in bonds between two, and not be a magnetic metal."]}, "run_times": {"relaxation_and_ground_state": ["The learned potential PET-MAD, first guess at the structure, which DFT may not use (34 atoms): 23 s on 4 vCPUs (AMD EPYC).", "r²SCAN single point, 2 runs (34 atoms): 11 s (50 k-points, light settings) and 18 s (16 k-points, spin-polarised) on 4 vCPUs (AMD EPYC).", "r²SCAN single point, 13 runs: from 8 s (34 atoms, 50 k-points, spin-polarised, light settings) to 65 s (68 atoms, 32 k-points, spin-polarised, light settings) on 16 vCPUs (AMD EPYC), summing to 4.5 min.", "r²SCAN relaxation, 2 runs (34 atoms, 108 k-points): 18 s (4 steps) and 30 s (spin-polarised, 5 steps) on 16 vCPUs (AMD EPYC).", "r²SCAN single point with band energies, 2 runs (34 atoms, 6×6×6 k-mesh, spin-polarised): 49 s (bands at 60 k-points) and 49 s (bands at 40 k-points) on 16 vCPUs (AMD EPYC).", "Together these used 1.9 vCPU-hours."]}}